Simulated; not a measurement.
{"formula": "VFe2Al5", "space_group": "I4/mmm", "property": "Bader charges", "method": {"name": "r²SCAN, with Bader's analysis of the density", "program": "our DFT code", "known_error": "In our tests on over 100 crystals, our DFT code's and VASP's mean charges of an element differed by 0.01 e in the median, and by about 0.3 e at most, in perchlorates, where our DFT code's match a calculation with all the electrons."}, "notes": ["Sites are numbered by element in the order of the structure's list, and are given only where an element's atoms differ by 0.05 e or more.", "A Bader charge is not an oxidation state: in a salt it's usually smaller, and in an alloy it also counts how the atoms share the space.", "Our own script averages the atoms' charges, and gives any maximum of the density on a bond between two like atoms of a non-metal or metalloid to those atoms.", "Electrons between the atoms, as in an electride, count as an atom's unless the density has a maximum there.", "The remaining notes are on the crystal's structure and ground state.", "r²SCAN puts the magnetic metals Cr, Fe and Co too low in energy beside many of their compounds, so one that has been made can seem unstable, most of all where that element is among its competing phases.", "r²SCAN can give a metal moments that are too large, or that the real one lacks, and can choose the wrong order."], "caution": "The crystal's structure or ground state is in some doubt; see the notes after the results.", "structure": {"cell": {"a": 3.765, "c": 15.347}, "sites": [["V", "2a", 0, 0, 0], ["Fe", "4e", 0, 0, 0.2504], ["Al", "2b", 0, 0, 0.5], ["Al", "8g", 0, 0.5, 0.133]], "relaxed_in": "r²SCAN", "starting_structure": "a guess, made by putting other elements into a known structure and scaling its cell"}, "values": {"mean_charges_e": {"V": -0.06, "Fe": -1.16, "Al": 0.48}, "charges_of_unlike_sites_e": {"Al1": 0.04, "Al2": 0.59}, "mean_basin_volumes_Å3": {"V": 14.9, "Fe": 16.8, "Al": 12.1}}, "ground_state": {"method": "r²SCAN", "program": "our DFT code", "energy_above_hull_meV_per_atom": 48, "magnetic_order": "antiferromagnetic", "kind_of_order_is_decided_in_this_method": false}, "notes_on_the_results": {"notes": ["The remaining notes are on the crystal's structure and ground state.", "The magnetic order is undecided, since the lowest states are too close to rank with confidence."]}, "run_times": {"this_property": ["Our DFT code, r²SCAN single point with Bader charges (16 atoms, 392 k-points, spin-polarised): 21 s on 16 vCPUs (AMD EPYC)."]}}